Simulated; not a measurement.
{"formula": "Co2FeGa", "space_group": "Fm-3m", "property": "orbital make-up of the electronic states", "method": {"name": "r²SCAN, with Löwdin's projections of the states", "program": "our DFT code", "known_error": "In our tests on 61 crystals, our DFT code and VASP agreed within 0.05 eV on a centre and 1 point on a share nine times in ten, but another choice of orbitals often changes a share by 10 to 60% of itself, and typically moves a centre by 0.1 eV, or by 0.3 for an early metal's d and 0.7 for a metal's p."}, "notes": ["Our DFT code projects the states on free atoms' orbitals, made orthogonal by Löwdin's method, and our own script averages over energy, so counts and shares are approximate.", "A shell's centre is the mean energy of the middle 80% of its filled states, over all its element's atoms, and its marks are the means around their 10% and 90% points. Its count includes its share of the bonds, so a formally empty shell has one too.", "Energies are from the Fermi level, and states are counted down to −12 eV, or −17 for Ga 4s and Ga 4p. A shell may have gaps between its marks, so its centre is a mean and needn't be a level. Weight in a distant band can pull a mark far out, and the centre too.", "Densities of states are of both spins, and are converged to about 5%, except beside narrow peaks and in dips. Those at the Fermi level are averaged over about 0.1 eV, so beside a steep edge they take in its tail.", "The rest of the states lies in shells that aren't named, such as most elements' outer s, or in no orbital, as between the atoms. Most metals' empty p shells aren't projected on, so their neighbours' counts and shares take in part of that weight.", "The remaining notes are on the crystal's structure and ground state.", "r²SCAN can give a metal moments that are too large, or that the real one lacks, and can choose the wrong order."], "values": {"filled_shells": {"Co 3d": {"electrons_per_atom": 7.9, "centre_eV": -2.03, "lower_mark_eV": -4.1, "upper_mark_eV": -0.6}, "Fe 3d": {"electrons_per_atom": 6.6, "centre_eV": -3.15, "lower_mark_eV": -5.0, "upper_mark_eV": -1.5}, "Ga 4s": {"electrons_per_atom": 1.3, "centre_eV": -7.74, "lower_mark_eV": -9.7, "upper_mark_eV": -3.6}, "Ga 4p": {"electrons_per_atom": 2.8, "centre_eV": -3.99, "lower_mark_eV": -6.7, "upper_mark_eV": -1.3}}, "states_at_the_fermi_level_per_eV_per_atom": 0.34, "mean_states_per_eV_per_atom_in_ranges_from_the_fermi_level": {"−1.5 to 0 eV": 1.08, "−0.3 to 0 eV": 0.62, "0 to 0.3 eV": 0.24, "0 to 1.5 eV": 0.61}, "shares_at_the_fermi_level_percent": {"Co 3d": 64, "Ga 4p": 14, "Fe 3d": 10, "Ga 4s": 2, "the rest": 10}, "states_at_the_fermi_level_per_eV_per_atom_of_its_element": {"Co 3d": 0.44, "Fe 3d": 0.13, "Ga 4s": 0.031, "Ga 4p": 0.2}}, "structure": {"cell": {"a": 5.671}, "sites": [["Co", "8c", 0.25, 0.25, 0.25], ["Fe", "4a", 0, 0, 0], ["Ga", "4b", 0.5, 0.5, 0.5]], "relaxed_in": "r²SCAN", "starting_structure": "a measured one from the Crystallography Open Database"}, "ground_state": {"method": "r²SCAN", "program": "our DFT code", "energy_above_hull_meV_per_atom": 0, "magnetic_order": "ferromagnetic"}, "notes_on_the_results": {"notes": ["Within 1.5 eV of the Fermi level the density of states, per eV and atom and averaged over about 0.1 eV, is highest (2.09) at the lower end of that range. Within 1.5 eV of the Fermi level it is lowest (0.15) at +0.80 eV."]}, "run_times": {"this_property": ["Our DFT code, r²SCAN single point with density of states (4 atoms, 11×11×11 k-mesh, 20×20×20 k-mesh for the density of states, spin-polarised): 33 s on 4 vCPUs (AMD EPYC)."]}}